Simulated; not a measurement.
{"formula": "V2O5", "space_group": "P2_1/m", "property": "one free layer's structure and bands, and the energy to peel it off the crystal", "method": {"name": "r²SCAN+rVV10, with HSE06 for the gap that is marked so", "program": "dft", "known_error": "In our tests its exfoliation energies lay within the wide scatter of measurements for three crystals and 35% under the one measurement for a fourth, the gaps of 11 monolayers were on average a fifth narrower than tunnelling spectra give on a substrate (which itself narrows them), and the ionisation energies of three dichalcogenides were within 0.15 eV of the usual values on a substrate, so that with the narrow gaps their affinities came out 0.4 to 0.6 eV too large, while wide-gap BN's ionisation energy was 1.5 eV too small. Those tests were all without HSE06."}, "notes": ["Here k is in the reciprocal vectors of the layer's cell.", "The layer's values leave out spin–orbit coupling.", "The shortest contact between the crystal's layers is O–O.", "The layer was relaxed with about 14 Å of vacuum between its images, keeping its symmetry, and wasn't tested for distortions or unstable vibrations. Its cell is converged to about 0.3% by its stress, with any steps made between relaxations in fixed cells.", "The space group and the ground state are the bulk crystal's, as are the sizes of the errors in the later notes, though their warnings about the method hold for the layer too.", "The remaining notes are on the crystal's structure and ground state.", "The measured crystal that matches it was made under high pressure, and may be only metastable at normal pressure.", "A real form can lie above another if it is made at high pressure or temperature. DFT can also misrank two forms, as r²SCAN puts rutile above anatase, and hcp Co above bcc.", "The gap in r²SCAN+rVV10 is typically 20 to 30% too narrow, by our tests."], "caution": "Some of these results are doubtful; see the notes after them.", "values": {"exfoliation_energy_meV_per_Å2": 24.3, "exfoliation_energy_meV_per_atom": 38, "layer_band_gap_eV": 1.93, "layer_gap_is_direct": false, "layer_least_direct_gap_eV": 2.17, "layer_valence_top_at": "a point near k = (0.45, 0.47)", "layer_conduction_bottom_at": "Γ", "layer_band_gap_hse06_eV": 3.02, "layer_ionisation_energy_eV": 9.17, "layer_electron_affinity_eV": 7.24, "layer_magnetic_order": "none", "layer_thickness_between_outermost_nuclei_Å": 7.01, "layer_strain_when_freed_percent": {"least": -0.3, "greatest": -0.2}, "layer_spacing_in_the_crystal_Å": 7.04, "shortest_contact_between_layers_Å": 2.83}, "structure": {"free_layer": {"layer_group_in_its_standard_setting": "p2_1/m11", "cell": {"a": 3.529, "b": 6.243, "gamma": 90.0}, "columns": ["element", "x", "y", "height_Å"], "atoms": [["V", 0.75, 0.7425, -2.003], ["V", 0.75, 0.1944, -0.708], ["V", 0.25, 0.8056, 0.708], ["V", 0.25, 0.2575, 2.003], ["O", 0.75, 0.6772, -3.505], ["O", 0.75, 0.0406, -2.133], ["O", 0.25, 0.7405, -1.39], ["O", 0.75, 0.4404, -1.25], ["O", 0.25, 0.1452, -0.226], ["O", 0.75, 0.8548, 0.226], ["O", 0.25, 0.5596, 1.25], ["O", 0.75, 0.2595, 1.39], ["O", 0.25, 0.9595, 2.133], ["O", 0.25, 0.3228, 3.505]], "relaxed_in": "r²SCAN+rVV10"}, "bulk_crystal": {"cell": {"a": 6.261, "b": 3.537, "c": 7.043, "beta": 90.46}, "sites": [["V", "2e", 0.1954, 0.25, 0.4002], ["V", "2e", 0.742, 0.25, 0.2181], ["O", "2e", 0.0369, 0.25, 0.1983], ["O", "2e", 0.261, 0.25, 0.6958], ["O", "2e", 0.4397, 0.25, 0.3242], ["O", "2e", 0.6765, 0.25, 0.0038], ["O", "2e", 0.8542, 0.25, 0.5325]], "relaxed_in": "r²SCAN+rVV10", "starting_structure": "a measured one from the Crystallography Open Database"}}, "ground_state": {"method": "r²SCAN+rVV10", "program": "dft", "energy_above_hull_meV_per_atom": 16, "magnetic_order": "none"}, "notes_on_the_results": {"notes": ["Where the edges lie is less sure than the gap, since other valleys may come close.", "In HSE06, by the DFT code, at the same positions and without spin–orbit coupling, the layer's gap is 3.02 eV, indirect by 0.24 eV. The crystal's gap in HSE06 is 2.89 eV.", "The remaining notes are on the crystal's structure and ground state.", "The crystal lies 16 meV per atom above another structure of this formula, one from our own calculations in space group P4/n."]}, "run_times": {"this_property": ["r²SCAN+rVV10 single point, 9 runs (14 atoms): from 9 s (112 k-points) to 41 s (28 k-points, cell with vacuum) on 4 vCPUs, summing to 3.6 min.", "r²SCAN+rVV10 relaxation in a fixed cell, 2 runs (14 atoms, 28 k-points, cell with vacuum): 7 s (5 steps) and 8 s (6 steps) on one H100 GPU.", "r²SCAN+rVV10 relaxation in a fixed cell (14 atoms, 28 k-points, cell with vacuum, 6 steps): 77 s on 16 vCPUs (Intel Xeon).", "r²SCAN+rVV10 relaxation in a fixed cell (14 atoms, 28 k-points, cell with vacuum, 7 steps): 3.1 min on 4 vCPUs (Intel Xeon Platinum 8259CL).", "r²SCAN+rVV10 single point with band energies, 2 runs (14 atoms, 28 k-points, cell with vacuum): 12 s (bands at 54 k-points) and 19 s (bands at 60 k-points) on 16 vCPUs.", "r²SCAN+rVV10 single point with band energies (14 atoms, 28 k-points, bands at 10 k-points, cell with vacuum): 34 s on 4 vCPUs (AMD EPYC).", "HSE06 single point with band energies, 2 runs (14 atoms): 69 s (72 k-points, bands at 6 k-points) and 3.6 min (24 k-points, bands at 4 k-points, cell with vacuum) on 16 vCPUs (AMD EPYC).", "Together these used 2.2 vCPU-hours and 15 s of an H100."]}}